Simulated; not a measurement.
{"formula": "Bi2MnTe4", "space_group": "R-3m", "property": "the optical frequencies, with the atoms that move in each", "method": {"name": "lattice dynamics at Γ, starting from the crystal as relaxed in vdW-DF3-opt2", "program": "VASP 6.6.1", "run_in": "vdW-DF3-opt2", "as_run": ["VASP calculated the vibrations at Γ from displacements in vdW-DF3-opt2, for the relaxed crystal, in its magnetic order and averaged over that order's domains."], "in_general": "The harmonic frequencies at the zone centre of the primitive cell are calculated in the ground state's own method and magnetic order, for a metal or an insulator. They leave out the longitudinal shift, anharmonicity and the rest of the zone, so they can't show that a crystal is stable. Against 15 or more crystals' measurements, r²SCAN's and HSE06's highest frequency was typically 2 or 3% off, more if soft. Our DFT code gives the force constants, or VASP the forces on displaced atoms, from which our own scripts take them. The scripts impose the crystal's symmetry and the acoustic sum rule, and find the modes."}, "notes": ["VASP calculated the vibrations at Γ from displacements in vdW-DF3-opt2, for the relaxed crystal, in its magnetic order and averaged over that order's domains."], "structure": {"cell": {"a": 4.313, "c": 40.852}, "sites": [["Bi", "6c", 0, 0, 0.4226], ["Mn", "3a", 0, 0, 0], ["Te", "6c", 0, 0, 0.1325], ["Te", "6c", 0, 0, 0.2968]], "relaxed_in": "vdW-DF3-opt2", "starting_structure": "a measured one from the Crystallography Open Database"}, "values": {"lowest_optical_vibration_at_Γ_in_cm⁻¹": 30, "highest_vibration_at_Γ_without_the_longitudinal_shift_in_cm⁻¹": 146}, "notes_on_the_results": {"notes": ["Optical vibrations at Γ in cm⁻¹, each with the element that has the largest share of its kinetic energy: 30 (×2, 69% Bi), 47 (54% Bi), 54 (×2, 56% Te), 75 (×2, 89% Te), 80 (81% Te), 93 (×2, 62% Te), 106 (×2, 80% Te), 112 (100% Te), 125 (59% Mn), 125 (×2, 66% Mn), 144 (54% Te), 146 (36% Te). In a polar crystal these are the transverse frequencies.", "Each element's frequency in cm⁻¹, if one of its atoms moved in every primitive cell, all in step, with the other atoms held, as a root mean square over sites and directions: Bi 75, Mn 116 and Te 89. The root mean square of all the frequencies at Γ, with the three acoustic ones as zero, is 90 cm⁻¹."]}, "run_times": {"this_calculation": ["VASP, vdW-DF3-opt2 forces in one displaced cell for Γ phonons, 16 runs (14 atoms, 100 k-points, spin-polarised): 6.9 to 18 min each on 16 vCPUs, summing to 3.5 h."]}}